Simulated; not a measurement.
{"step": "NBN* → BN* + N*", "face": "Ir(211)", "about": "Part of a survey of atoms and small clusters of C, B, Si and P, some with N or O, which a precursor or co-reactant might leave in the thermal atomic layer deposition of Ir on itself. The slab was cut from the crystal at rev-vdW-DF2's lattice (a = 3.859 Å), and is 8.5 Å thick, with its lowest 50% of atoms held. It has (111) terraces three atoms wide, between (100) steps. In rev-vdW-DF2's tests of this slab with Cl, CO and an adatom, a finer k-mesh than the energies' moved an energy of adsorption by up to 0.008 eV (0.4%), a wider cell (where the site was the same) by 0.009 eV (0.5%), and more held layers by 0.02 eV (1.2%), where the percentages are of those energies' mean size.", "method": "Plane-wave PAW DFT in our DFT code. rev-vdW-DF2 made the structures and vibrations, from starts that learned potentials proposed, and r²SCAN+rVV10, optB88-vdW and RPBE are single points on those structures. optB88-vdW is close kin to rev-vdW-DF2, so their agreement shows little, and RPBE has no dispersion, so it binds large fragments too weakly. A star marks what is adsorbed. Each fragment is alone in its cell on a clean face, where a film that grows is crowded and rough. Energies are electronic, with no zero-point energy unless they say so. The slab is Ir72, with its lowest 36 atoms held, in a cell of 1.09 nm² by 22.5 Å, with a dipole correction. Its k-mesh is 2×2 shifted for structures and 3×3 shifted for energies, which are extrapolated from a Gaussian smearing of 0.2 eV. Each energy had a search for lower electronic states. rev-vdW-DF2's also tested for a magnet, and the other methods have spin only where it found one. Wavenumbers are with the slab held still, so by the reduced mass the stretch of a bond to one of its atoms is too low, by up to about half where that atom is much the lighter. Reactants and products are each at their lowest found, and apart, from runs that aren't among those timed here. Atoms count as bonded within 1.22 times the sum of their covalent radii plus 0.1 Å, and hollows of different stacking aren't told apart.", "search": "The learned potential PET-MAD began 18 scans and 40 guesses with the bonds half made, and refined the lowest, which it also tried at 24 other places. Another learned potential climbed from 32 copies of the lowest tops. DFT tried 1 of the lowest paths, and a lower one may exist. Moves between sites and conformers are taken to be faster than the step. One calculator jumped between all these structures, which is the likely cause of any warning on its trajectory's energy.", "known_errors": ["Against 15 barriers of small molecules on Ru, Rh, Ir and NiAl, derived from measurements (three are those of functionals that match molecular beams, one of them RPBE), the mean absolute error was 0.41 eV (46% of the mean size) in rev-vdW-DF2, 0.50 (55%) in r²SCAN+rVV10, 0.35 (39%) in optB88-vdW and 0.16 (18%) in RPBE. On average rev-vdW-DF2 put the 7 from the gas 0.56 eV (77%) too low, the 5 splittings on the surface 0.29 eV (31%) too low and the 3 recombinations 0.28 eV (22%) too high. In rev-vdW-DF2, 29 differences between them of over 0.2 eV (0.87 on average) were 58% off, and 86% had the right sign. So rev-vdW-DF2 missed our pass mark (0.2 eV and 25%, with differences under 50% off and 85% right in sign). RPBE met it. Trends between faces are barely tested. No measured case had a halogen, a precursor or a large ligand, or was on Mo or a silicide.", "No measured case had B, Si, P, a bare cluster or a C–C scission, and the error in an energy of formation grows with each atom.", "A random 162 steps were searched again on PET-MAD alone, about three times as hard and from another seed. In rev-vdW-DF2 its top was over 0.1 eV lower (about 14% of a typical barrier) in 24, and that much higher in 11. Only 10 of the lower ones were converged saddles that lead to the products, and those were at most 0.5 eV lower.", "As a test of the program alone, VASP made r²SCAN+rVV10 single points on the same structures for 1099 steps of smaller fragments without spin. Its barriers differed from our DFT code's by a mean 0.004 eV (0.6% of their mean size), and by at most 0.03."], "outcome": "The top is a saddle that was converged on DFT's forces, with a negative curvature along its mode. DFT relaxations from its two sides gave the structures before and after it. Those could stop at 0.05 eV/Å, so either may be a shelf and no true minimum.", "top_above_the_reactants_eV": {"rev-vdW-DF2": 0.57, "r²SCAN+rVV10": 0.54, "optB88-vdW": 0.59, "RPBE": 0.52, "range": "0.07 eV, 13% of their mean size (0.05 eV without RPBE)"}, "reaction_energy_eV": {"rev-vdW-DF2": -1.02, "r²SCAN+rVV10": -1.12, "optB88-vdW": -1.03, "RPBE": -1.18, "range": "0.16 eV, 15% of their mean size (0.10 eV without RPBE)", "signs": "agree"}, "rates": {"about": "By transition-state theory, at kT/h over the highest in free energy of the top and the two sides, with no tunnelling, diffusion or count of equivalent paths. Where two fragments meet, a constant is per site, and is to be multiplied by both coverages. The adsorbate's atoms vibrate harmonically on a rigid slab, with imaginary modes and those under 50 cm⁻¹ raised to that, which understates the entropy of what is loosely bound.", "°C": [200, 300, 400], "forward": {"rev-vdW-DF2_zero_point_change_to_the_top_eV": -0.03, "rev-vdW-DF2_prefactor_over_the_top_at_300_°C_per_s": "5.8e+12", "log10_rate_constant_per_s": {"rev-vdW-DF2": [7.0, 8.1, 8.8], "r²SCAN+rVV10": [7.4, 8.3, 9.0], "optB88-vdW": [6.7, 7.8, 8.6], "RPBE": [7.5, 8.5, 9.1], "range": [0.8, 0.7, 0.5], "range_without_RPBE": [0.7, 0.5, 0.4]}}, "backward": {"rev-vdW-DF2_zero_point_change_to_the_top_eV": -0.02, "rev-vdW-DF2_prefactor_over_the_top_at_300_°C_per_s": "5.3e+12", "log10_rate_constant_per_s": {"rev-vdW-DF2": [-4.0, -1.1, 1.0], "r²SCAN+rVV10": [-4.7, -1.7, 0.5], "optB88-vdW": [-4.4, -1.4, 0.7], "RPBE": [-5.3, -2.1, 0.1], "range": [1.3, 1.0, 0.9], "range_without_RPBE": [0.7, 0.6, 0.5]}}}, "in_rev-vdW-DF2": {"apart": {"NBN*": "N to 3 Ir; B to 4 Ir; N to 2 Ir", "BN*": "B to 3 Ir; N to 2 Ir", "N*": "N to 2 Ir"}, "along_the_path": {"before": {"eV_against_the_top_on_the_structures_mesh": -0.55, "parting_B2–N3_Å": 1.47, "bonded": "N to 2 Ir; B to 3 Ir; N to 3 Ir"}, "top": {"eV_against_the_top_on_the_structures_mesh": 0.0, "parting_B2–N3_Å": 2.09, "bonded": "N to 2 Ir; B to 4 Ir; N to 3 Ir"}, "after": {"eV_against_the_top_on_the_structures_mesh": -0.05, "parting_B2–N3_Å": 2.43, "bonded": "N to 2 Ir; B to 4 Ir; N to 3 Ir"}}, "at_the_top": {"bonds_to_the_slab_Å": {"N1–Ir(s)": [2.0, 2.02], "B2–Ir(s)": [2.07, 2.16, 2.44, 2.52], "N3–Ir(s)": [1.97, 1.97, 2.06]}, "own_bonds_Å": {"N1–B2": 1.41}, "bader_charge_e": -0.96, "bader_charges_e": {"N1": -1.37, "B2": 1.21, "N3": -0.8}, "work_function_eV": {"clean": 5.53, "with_it": 5.64}, "d_band_centre_of_the_bonded_atoms_when_clean_eV": -2.13, "largest_move_of_a_slab_atom_Å": 0.18, "wavenumbers_cm-1": "209i 317 352 419 427 445 482 540 1141", "structure_Å": "N1 0.00 0.00 1.13; B2 0.63 0.88 0.22; N3 2.68 1.23 0.29; Ir(s) 0.52 -1.64 0.10; Ir(s) -1.73 0.23 0.10; Ir(s) -0.20 2.02 -1.30; Ir(s) 1.95 0.21 -1.35; Ir(s) 2.27 2.94 -0.59; Ir(s) 4.44 1.09 -0.61"}}, "run_times": ["a search for a fragment's poses with the learned potential PET-MAD (75 atoms): 285 s on 16 vCPUs (AMD EPYC).", "a search for a step's saddles with the learned potential PET-MAD (75 atoms): 928 s on 16 vCPUs (Intel Xeon).", "rev-vdW-DF2 search for a saddle and its ends in our DFT code, with the learned potential PET-MAD choosing the steps (75 atoms): 484 s on 16 vCPUs (Intel Xeon).", "rev-vdW-DF2 relaxation of a slab in our DFT code (72 atoms): 37 s on 16 vCPUs (AMD EPYC).", "rev-vdW-DF2 single point on a slab in our DFT code, with a search for lower electronic states, 3 runs (72 to 75 atoms): 26 to 866 s each on 16 vCPUs (AMD EPYC, Intel Xeon).", "r²SCAN+rVV10 single point on a slab in our DFT code, with a search for lower electronic states, 2 runs (72 to 75 atoms): 165 to 194 s each on 16 vCPUs (AMD EPYC).", "optB88-vdW single point on a slab in our DFT code, with a search for lower electronic states, 2 runs (72 to 75 atoms): 40 to 47 s each on 16 vCPUs (AMD EPYC).", "RPBE single point on a slab in our DFT code, with a search for lower electronic states, 2 runs (72 to 75 atoms): 35 to 47 s each on 16 vCPUs (AMD EPYC).", "searches for saddles and their ends with a learned potential, and not DFT (75 atoms): 34 s on one shared H100.", "rev-vdW-DF2 force constants of an adsorbate by finite differences in our DFT code (75 atoms): 1,088 s on 16 vCPUs (Intel Xeon)."]}